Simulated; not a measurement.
{"formula": "Y2IrO6", "space_group": "P2_1/c", "property": "Mössbauer parameters", "of": {"nucleus": "193Ir"}, "method": {"name": "r²SCAN", "program": "dft", "known_error": "These runs use the DFT code's usual PAW data, as the ground state did."}, "notes": ["The hyperfine field rests on the calculated magnetic order, leaves out its orbital and dipolar parts, which can be as large, and isn't given as a value. It has hardly been tested at this nucleus, and may be several times off.", "Spin–orbit coupling is left out, which can move the gradients at and beside Ir. In our tests it moved some heavy elements' by next to nothing, and Bi's in Bi₂Se₃ by over half.", "The gradients are those of the magnetic state, whose order, uneven filling of the orbitals or slight distortion can give a site a gradient or an asymmetry that the structure's symmetry forbids.", "The gradient at Ir depends on how its open d shell is filled, which spin–orbit coupling, left out here, can change. In our tests on four salts of Fe with nearly degenerate d orbitals, the splittings were mostly 1.6 to 3 times too large.", "The remaining notes are on the crystal's structure and ground state.", "The magnetic orders were compared without spin–orbit coupling, which is strong on Ir, and can change which is lowest.", "r²SCAN can choose the wrong magnetic order, or give one to a crystal that really has none."], "caution": "The crystal's structure or ground state is in some doubt; see the notes after the results.", "values": {"sites": {"Ir": {"isomer_shift_mm_per_s": 1.06, "quadrupole_splitting_mm_per_s": -1.28, "Vzz_1e21_V_per_m2": -8.1, "asymmetry": 0.38, "Vzz_axis": "towards a neighbouring O", "contact_hyperfine_field_T": null}}}, "structure": {"cell": {"a": 5.304, "b": 5.824, "c": 8.869, "beta": 121.13}, "sites": [["Y", "4e", 0.2963, 0.0884, 0.7573], ["Ir", "2a", 0, 0, 0], ["O", "4e", 0.0809, 0.0678, 0.2321], ["O", "4e", 0.2326, 0.7229, 0.0841], ["O", "4e", 0.3506, 0.1664, 0.0524]], "relaxed_in": "r²SCAN", "starting_structure": "a calculated one from the Alexandria database"}, "ground_state": {"method": "r²SCAN", "program": "dft", "energy_above_hull_meV_per_atom": 38, "magnetic_order": "antiferromagnetic"}, "notes_on_the_results": {"notes": ["The parameters are for atoms at rest. Velocities are for the γ ray of 73 keV. The splitting has the sign of eQVzz, for the ground level's tabulated quadrupole moment Q of +751 mb (Stone, IAEA, INDC(NDS)-0833, 2021).", "At Ir the calculation gives a contact hyperfine field of size 90.1 T.", "By Löwdin's projections in the DFT code, Ir's d orbitals hold 6.56 electrons, and dxy + dx²−y² − (dxz + dyz)/2 − dz² is −0.02, with z along the axis of Vzz. These counts move charge from anions to cations, so they compare only between sites with like neighbours, and to about 0.03 electron. A positive imbalance makes Vzz more positive, but uneven p orbitals, which aren't counted, often outweigh it.", "The isomer shift is against Ir metal, from the density at the nucleus by a straight line that is fitted to the measured shifts of 7 sites. So few sites make the known error itself unsure, and five of them are complex ions, which we calculated in salts of our own choice.", "The remaining notes are on the crystal's structure and ground state.", "Without a U, the gap in r²SCAN of a compound with moments on an open d shell can be several times too narrow."]}, "run_times": {"this_property": ["r²SCAN single point with electric field gradients (18 atoms, 168 k-points, spin-polarised): 4.6 min on 4 vCPUs (Intel Xeon).", "r²SCAN single point (18 atoms, 168 k-points, spin-polarised): 36 s on 16 vCPUs (AMD EPYC).", "Together these used 28 vCPU-minutes."]}}